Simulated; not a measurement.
{"property": "how strain changes a hop's barrier", "host": "hcp Ru", "formula": "Ru", "defect": "an interstitial F", "symbol": "F_i", "method": "Plane-wave PAW DFT, in a supercell of 96 sites with 4×4×4 k-points, Methfessel–Paxton smearing of 0.2 eV and the defect's own symmetry, at 0 K and without vibrations, dispersion or spin–orbit coupling. The starts are the lowest form and the highest saddle of the lowest path for long-range travel that a search with elastic bands had found in r²SCAN, without strain and with an older build. PBEsol relaxed the atoms to 0.005 eV/Å without strain, and to 0.01 at each strain of the series. The saddle, to twice those forces, came from a minimum-mode search on 2×2×2 k-points that tested its curvature and order once but not its ends, and was mostly followed by relaxations across that mode and our own Newton steps along it. r²SCAN and RPBE each moved the atoms again, without strain. Each method has its own lattice and elastic constants, and its cutoff's middle is 510 eV in PBEsol, 570 eV in r²SCAN and 510 eV in RPBE. Each relaxed cell was searched for lower electronic states of that symmetry. A strained one starts from the unstrained structure and magnetic order, so another form may come lower under strain. Dipoles come from the stress less the perfect supercell's, averaged over the defect's own symmetry.", "known_error": "This kind missed its check against measurements. The main methods missed five measured migration volumes, all small and four of them in metals, by 93% of their mean size on average, and one in its sign. PBEsol came within 15% on average of ten activation volumes of diffusion in Cu, Ag, Au and Al, but those are mostly the vacancy's formation. Five interstitials' anisotropies at rest in bcc metals came within 4% on average, though four were measured only as one range. No compound or saddle's anisotropy was checked. The k-mesh suits the barrier and the migration volume, in which its error mostly cancels, but is coarse for each state's own relaxation volume and dipole. ", "definitions": "Strain and stress are positive in tension. The conventional cell's a lies along x and its b in the plane of x and y, and tensors are listed as xx, yy, zz, yz, xz and xy. The elastic dipole is minus the formation energy's slope in the strain, with the atoms' chemical potentials fixed. The relaxation volume is that energy's slope in the pressure, where 1 Å³ is 6.24 meV/GPa. It's the crystal's change of volume at a fixed number of sites. An atom's listed neighbours are only its nearest, and may leave out bonds that are over about a tenth longer. The barrier is the saddle's energy over the lowest form's, which needn't lie beside it, and leaves out the defect's formation. The migration dipole is the saddle's less the mean over the lowest form's orientations, and a positive migration volume means that pressure raises the barrier. Under biaxial strain the crystal is a film on the named plane with a free face, and under uniaxial stress a bar along the named direction with free sides, both by linear elasticity.", "notes": ["In this host the slopes under biaxial strain or uniaxial stress may depend on the k-mesh. In three of eight repeats on a finer k-mesh in non-cubic metals, a single defect's slope under biaxial strain or uniaxial stress moved by 12 to 17%, while its volume held.", "The series changes the barrier by more than the margin at which the search met another saddle on this path, another form and another path's top. No such rival was strained, so at the larger strains this needn't be the barrier to travel.", "Without strain, one such path runs only along one line, or any equivalent one, and the search found none as low that spreads further."], "host_crystal": {"space_group": "P6_3/mmc", "a_b_c_Å": {"PBEsol": [2.691, 2.691, 4.247], "r²SCAN": [2.704, 2.704, 4.262], "RPBE": [2.734, 2.734, 4.312]}, "volume_per_atom_Å3": {"PBEsol": 13.32, "r²SCAN": 13.49, "RPBE": 13.96}, "bulk_modulus_GPa": {"PBEsol": 348, "r²SCAN": 338, "RPBE": 296}, "elastic_constants_in_PBEsol_GPa": {"C11": 630, "C12": 203, "C13": 189, "C33": 712, "C44": 209, "C66": 214}}, "lowest_form": {"structure_in_PBEsol": {"point_group_within_0.04_Å": "3m", "in_words": "One F lies between the sites, with 4 Ru at 1.91 to 1.96 Å. The host's other largest moves are Ru by 0.44 Å.", "nearest_atoms_Å": ["F 0.00 0.00 0.00", "Ru 0.00 0.00 1.91", "Ru -1.56 0.90 -0.79", "Ru 0.00 -1.80 -0.79", "Ru 1.56 0.90 -0.79"]}, "Bader_charges_and_volumes_in_PBEsol": "F -0.67 e and 6.5 Å³", "elastic_dipole_eV": {"PBEsol": [24.0, 24.0, 37.8, 0.0, 0.0, 0.0], "r²SCAN": [24.4, 24.4, 38.0, 0.0, 0.0, 0.0], "RPBE": [22.8, 22.8, 35.5, 0.0, 0.0, 0.0]}, "relaxation_volume_Å3": {"PBEsol": 13.0, "r²SCAN": 13.5, "RPBE": 14.4}}, "saddle": {"structure_in_PBEsol": {"point_group_within_0.04_Å": "-6m2", "in_words": "One F lies between the sites, with 3 Ru at 1.88 Å. The host's other largest moves are Ru by 0.33 Å, Ru by 0.33 Å and Ru by 0.33 Å.", "nearest_atoms_Å": ["F 0.00 0.00 0.00", "Ru 0.00 1.88 0.00", "Ru -1.63 -0.94 0.00", "Ru 1.63 -0.94 0.00"]}, "Bader_charges_and_volumes_in_PBEsol": "F -0.67 e and 6.4 Å³", "elastic_dipole_eV": {"PBEsol": [32.5, 32.5, 17.9, 0.0, 0.0, 0.0], "r²SCAN": [32.7, 32.7, 18.2, 0.0, 0.0, 0.0], "RPBE": [30.5, 30.5, 17.6, 0.0, 0.0, 0.0]}, "relaxation_volume_Å3": {"PBEsol": 12.9, "r²SCAN": 13.4, "RPBE": 14.4}}, "hop": {"largest_moves_between_its_ends": "F by (0.0, 0.0, -1.3) Å", "barrier_eV": {"PBEsol": 0.49, "r²SCAN": 0.56, "RPBE": 0.46}, "migration_dipole_eV": {"PBEsol": [8.5, 8.5, -19.9, 0.0, 0.0, 0.0], "r²SCAN": [8.3, 8.3, -19.8, 0.0, 0.0, 0.0], "RPBE": [7.7, 7.7, -17.9, 0.0, 0.0, 0.0]}, "migration_volume_Å3": {"PBEsol": -0.1, "r²SCAN": -0.1, "RPBE": 0.0}, "slopes_of_the_barrier": {"meV_per_%_of_biaxial_strain": {"(0 0 1)": {"PBEsol": -275, "r²SCAN": -271, "RPBE": -246}}, "meV_per_%_of_strain_under_uniaxial_stress": {"[1 0 0]": {"PBEsol": -101, "r²SCAN": -100, "RPBE": -92}}}, "classical_rates_with_an_assumed_prefactor_of_1e13_per_s": {"at_400_°C": {"log10_of_hops_per_s": {"PBEsol": 9.3, "r²SCAN": 8.8, "RPBE": 9.5}, "factor_at_1_GPa_of_pressure": {"PBEsol": 1.0, "r²SCAN": 1.0, "RPBE": 1.0}, "range_of_the_methods_in_decades": 0.7}}}, "agreement_of_the_methods": "Each of the defect's volumes and slopes has 3 methods. Of the 4 that aren't close to zero, they agree on every sign, and their range is a median 10% of the largest size.", "series_in_PBEsol": {"hydrostatic_pressure": {"volume_change_%": [-1.5, 0.0, 1.5], "pressure_GPa": [5.41, 0.0, -5.01], "lowest_form": {"mean_distance_from_F_to_its_4_nearest_Ru_Å": [1.939, 1.951, 1.963]}, "saddle": {"mean_distance_from_F_to_its_3_nearest_Ru_Å": [1.868, 1.878, 1.889]}, "barrier_eV": [0.485, 0.488, 0.489]}, "biaxial_strain_on_(0 0 1)": {"strain_%": [-2.0, -1.0, 0.0, 1.0, 2.0], "stress_GPa": [-16.56, -7.79, 0.0, 6.87, 12.89], "volume_change_per_unit_strain": 1.47, "lowest_form": {"mean_distance_from_F_to_its_4_nearest_Ru_Å": [1.932, 1.941, 1.951, 1.962, 1.975]}, "saddle": {"mean_distance_from_F_to_its_3_nearest_Ru_Å": [1.845, 1.862, 1.878, 1.895, 1.912]}, "barrier_eV": [1.114, 0.781, 0.488, 0.23, 0.011]}, "uniaxial_stress_along_[1 0 0]": {"strain_%": [-1.0, 0.0, 1.0], "stress_GPa": [-5.65, 0.0, 5.15], "volume_change_per_unit_strain": 0.54, "lowest_form": {"mean_distance_from_F_to_its_4_nearest_Ru_Å": [1.947, 1.951, 1.955]}, "saddle": {"mean_distance_from_F_to_its_3_nearest_Ru_Å": [1.872, 1.878, 1.885]}, "barrier_eV": [0.59, 0.488, 0.388]}}, "run_times": ["PBEsol relaxation and search for lower states of the perfect supercell, in the DFT code (96 atoms): 76 s on 32 vCPUs (AMD EPYC).", "PBEsol relaxation and search for lower states, in the DFT code (97 atoms): 325 s on 32 vCPUs (AMD EPYC).", "PBEsol relaxations and searches for lower states under strain of the perfect supercell, in the DFT code, 3 runs (96 atoms): 139 to 307 s each on 32 vCPUs (AMD EPYC).", "PBEsol relaxations and searches for lower states under strain, in the DFT code, 3 runs (97 atoms): 590 to 1,109 s each on 32 vCPUs (AMD EPYC).", "PBEsol saddle search, in the DFT code (97 atoms): 325 s on 32 vCPUs (AMD EPYC).", "PBEsol saddle search and search for lower states, in the DFT code (97 atoms): 212 s on 32 vCPUs (AMD EPYC).", "PBEsol saddle searches and searches for lower states under strain, in the DFT code, 3 runs (97 atoms): 479 to 773 s each on 32 vCPUs (AMD EPYC).", "r²SCAN relaxation and search for lower states of the perfect supercell, in the DFT code (96 atoms): 124 s on 32 vCPUs (AMD EPYC).", "r²SCAN relaxation and search for lower states, in the DFT code (97 atoms): 572 s on 32 vCPUs (AMD EPYC).", "r²SCAN saddle search and search for lower states, in the DFT code (97 atoms): 351 s on 32 vCPUs (AMD EPYC).", "RPBE relaxation and search for lower states of the perfect supercell, in the DFT code (96 atoms): 71 s on 32 vCPUs (AMD EPYC).", "RPBE relaxation and search for lower states, in the DFT code (97 atoms): 325 s on 32 vCPUs (AMD EPYC).", "RPBE saddle search and search for lower states, in the DFT code (97 atoms): 190 s on 32 vCPUs (AMD EPYC)."]}